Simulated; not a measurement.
{"formula": "Zn2P2S6", "space_group": "C2/m", "property": "point defect", "of": {"defect": "Se on S's site", "site": ["S", "8j", 0.2474, 0.3345, 0.2474]}, "method": {"name": "HSE06 supercell at one k-point, with the atoms held where r²SCAN+rVV10 left them after a search in PBEsol, and corrected for its size", "program": "VASP 6.6.1, with our DFT code for the band gap and the permittivities, and pydefect 0.10.1 for the correction"}, "notes": ["Charges from +2 to −2 were calculated, in a supercell of 50 atoms whose images lie 10.2 Å apart. There, at one mean-value k-point, away from Γ, VASP relaxed 18 defect structures with PBEsol, and then, with r²SCAN+rVV10, the best at each charge that the defect held. A relaxation stops, often at its first step in the second functional, once it is predicted to gain under 4 meV more in the first or 8 meV in the second, and that gain is counted. One that runs out of steps may have up to 50 meV left. The size correction (after Kumagai and Oba) uses a static permittivity of 5.0 to 18.0 by axis. Of two sites it is on the one that is lowest at a charge of 0, by 0.01 eV in PBEsol. Its other charges were started only there, and on another site its levels may differ.", "An electron that might trap itself beside it wasn't sought. Only the nearest neighbours are listed, so longer bonds may be left out.", "The remaining notes are on the crystal's structure and ground state.", "The gap in r²SCAN+rVV10 is typically 20 to 30% too narrow, by our tests."], "caution": "Some of these results are doubtful; see the notes after them.", "structure": {"cell": {"a": 5.946, "b": 10.297, "c": 6.758, "beta": 106.93}, "sites": [["Zn", "4g", 0, 0.1674, 0], ["P", "4i", 0.4434, 0, 0.8303], ["S", "4i", 0.2505, 0, 0.2462], ["S", "8j", 0.2474, 0.3345, 0.2474]], "relaxed_in": "r²SCAN+rVV10", "starting_structure": "a calculated one from the Materials Project"}, "values": {"host_band_gap_eV": 3.18, "stable_charges": null, "transition_levels": [{"charges": "0/-2", "above_valence_band_eV": null, "below_conduction_band_eV": null}]}, "ground_state": {"method": "r²SCAN+rVV10", "program": "our DFT code", "energy_above_hull_meV_per_atom": 0, "magnetic_order": "none"}, "notes_on_the_results": {"notes": ["VASP then ran HSE06 on five of the defect's structures and on the perfect cell, with the atoms held. Those are the states that were stable in r²SCAN or might become so, and the hybrid hasn't tested any other charge. The valence-band top is the perfect cell's highest level, moved by r²SCAN's step from its k-point to the true top, and the gap of 3.2 eV is HSE06's by our DFT code.", "The study in r²SCAN has these doubts. At a charge of −2, but for the move of the conduction-band bottom to HSE06's, electrons are bound hardly more deeply than in the perfect crystal, if at all, and may lie on the host. So that charge isn't counted. Whether a charge more negative than 0 is stable isn't known, since that turns on an energy that this method can't give. The hybrid ran only on its structures, so a level beside a charge of −2 isn't settled here either.", "As the Fermi level rises through the gap, the defect's charge seems to go from 0 to −2. (0/−2) isn't settled, and came out 2.88 eV above the valence-band top and 0.30 eV below the conduction-band bottom. It takes more than one electron at once (negative U), and there the charge −1 lies 0.21 eV higher. No positive state was found to be stable in the gap (though the crossing (+1/0) lies only 0.12 eV inside the valence band).", "Counting from the valence-band top, the study from r²SCAN+rVV10's energies, in the same gap, has (0/−2) at 2.81 eV. Not all of that study's levels are settled.", "At a charge of 0, it has 1 P at 2.18 Å and 2 Zn at 2.62 Å, where S had 1 P at 2.03 Å and 2 Zn at 2.55 Å. At a charge of −2, it has 2 Zn at 2.40 Å and 1 P at 2.47 Å, where S had 1 P at 2.03 Å and 2 Zn at 2.55 Å, and one S atom has moved 1.3 Å towards the defect's site.", "At a charge of −1 at least one starting structure didn't settle, or rearranged the whole cell, and is left out. That near the conduction-band bottom, and at so high a charge, (0/−2) may not lie in the gap at all, given the error of the correction for the cell's size.", "HSE06 often makes so wide a gap too narrow, by a few tenths of an eV or, in the widest, by over 2 eV, so levels may lie further from one edge or both than is given, and one just inside the true gap may be missed."], "on_the_method": {"known_error": "This sort of defect wasn't checked systematically, but donors' levels deeper than 0.1 eV were 0.3 eV from measured ones on average, and anion vacancies' 0.5 eV."}}, "run_times": {"this_property": ["Our DFT code, r²SCAN single point, 2 runs (10 atoms): 4 s (48 k-points) and 12 s (192 k-points) on 4 vCPUs.", "Our DFT code, r²SCAN single point with band energies, 3 runs (10 atoms, 48 k-points): from 10 s (bands at 54 k-points) to 14 s (bands at 119 k-points) on 4 vCPUs, summing to 37 s.", "Our DFT code, HSE06 single point with band energies (10 atoms, 48 k-points, bands at 6 k-points): 75 s on 16 vCPUs (AMD EPYC).", "Our DFT code, r²SCAN single point with band energies (10 atoms, 100 k-points, bands at 4 k-points): 10 s on 4 vCPUs (AMD EPYC).", "Our DFT code, r²SCAN DFPT Γ-point phonons, permittivity and Born charges with their ground state (10 atoms, 84 k-points, further k-points of its own for the field's response): 5 s on one H100 GPU.", "pydefect, finite-size charge corrections, 27 runs: 2 to 5 s each on 4 vCPUs (AMD EPYC), summing to 95 s.", "Its runs, timed or not, include those on the perfect crystal, and the semilocal search for the defect's structures."]}}